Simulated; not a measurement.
{"formula": "Na4TiSe4", "space_group": "C2/c", "property": "orbital make-up of the electronic states", "method": {"name": "r²SCAN+rVV10, with Löwdin's projections of the states", "program": "our DFT code", "known_error": "In our tests on 61 crystals, our DFT code and VASP agreed within 0.05 eV on a centre and 1 point on a share nine times in ten, but another choice of orbitals often changes a share by 10 to 60% of itself, and typically moves a centre by 0.1 eV, or by 0.3 for an early metal's d and 0.7 for a metal's p."}, "notes": ["Our DFT code projects the states on free atoms' orbitals, made orthogonal by Löwdin's method, and our own script averages over energy, so counts and shares are approximate.", "A shell's centre is the mean energy of the middle 80% of its filled states, over all its element's atoms, and its marks are the means around their 10% and 90% points. Its count includes its share of the bonds, so a formally empty shell has one too.", "Energies are from the valence-band top, and states are counted down to −17 eV. A shell may have gaps between its marks, so its centre is a mean and needn't be a level. Weight in a distant band can pull a mark far out, and the centre too.", "The shares of the highest filled and the lowest empty state are means over any states that are degenerate with them. Those within 0.3 eV can differ, since a flatter band nearby can outweigh that state.", "The rest of the states lies in shells that aren't named, such as most elements' outer s, or in no orbital, as between the atoms. Most metals' empty p shells aren't projected on, so their neighbours' counts and shares take in part of that weight.", "These states are calculated without spin–orbit coupling, which would split Se 4p.", "The remaining notes are on the crystal's structure and ground state.", "The gap in r²SCAN+rVV10 is typically 20 to 30% too narrow, by our tests."], "values": {"filled_shells": {"Ti 3d": {"electrons_per_atom": 2.7, "centre_eV": -1.92, "lower_mark_eV": null, "upper_mark_eV": -1.2}, "Se 4p": {"electrons_per_atom": 5.0, "centre_eV": -1.7, "lower_mark_eV": -2.8, "upper_mark_eV": -0.6}}, "shares_within_0.3_eV_of_the_valence_band_top_percent": {"Se 4p": 92, "Ti 3d": 6, "the rest": 2}, "shares_within_0.3_eV_of_the_conduction_band_bottom_percent": {"Ti 3d": 76, "Se 4p": 15, "the rest": 9}, "shares_of_the_highest_filled_state_percent": {"Se 4p": 92, "Ti 3d": 6, "the rest": 2}, "shares_of_the_lowest_empty_state_percent": {"Ti 3d": 78, "Se 4p": 10, "the rest": 12}}, "structure": {"cell": {"a": 27.911, "b": 7.241, "c": 21.334, "beta": 123.98}, "sites": [["Na", "8f", 0.0386, 0.0746, 0.2132], ["Na", "8f", 0.0501, 0.1945, 0.5058], ["Na", "8f", 0.0729, 0.461, 0.7774], ["Na", "8f", 0.1518, 0.2229, 0.4364], ["Na", "8f", 0.1524, 0.4773, 0.1715], ["Na", "8f", 0.1668, 0.0122, 0.6884], ["Na", "8f", 0.1718, 0.2872, 0.0244], ["Na", "8f", 0.1847, 0.1261, 0.8658], ["Ti", "8f", 0.0286, 0.3048, 0.9053], ["Ti", "8f", 0.2398, 0.4135, 0.3706], ["Se", "8f", 0.0354, 0.3853, 0.3718], ["Se", "8f", 0.0715, 0.2321, 0.6627], ["Se", "8f", 0.0713, 0.2458, 0.0358], ["Se", "8f", 0.0777, 0.1208, 0.8636], ["Se", "8f", 0.1514, 0.2435, 0.2876], ["Se", "8f", 0.1773, 0.2706, 0.5863], ["Se", "8f", 0.2379, 0.4843, 0.974], ["Se", "8f", 0.2445, 0.3116, 0.8105]], "relaxed_in": "r²SCAN+rVV10", "starting_structure": "a calculated one from the Materials Project"}, "ground_state": {"method": "r²SCAN+rVV10", "program": "our DFT code", "energy_above_hull_meV_per_atom": 0, "magnetic_order": "none"}, "notes_on_the_results": {"notes": ["Part of Ti 3d lies far down, among the s bands, which pull its lower mark down to −5.1 eV, so that isn't given as a value."]}, "run_times": {"this_property": ["Our DFT code, r²SCAN+rVV10 single point with density of states (72 atoms, 4×4×4 k-mesh, 8×8×8 k-mesh for the density of states): 50 min on 16 vCPUs (Intel Xeon)."]}}